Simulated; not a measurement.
{"formula": "Sr2PdSb3", "space_group": "Pmm2", "property": "Mössbauer parameters", "of": {"nucleus": "121Sb"}, "method": {"name": "r²SCAN+rVV10", "program": "dft", "known_error": "In our tests its isomer shifts missed 16 measured ones by 0.5 mm/s on average, and its quadrupole couplings missed 83 measured ones of various elements, three of them Sb's, by 10% in the median."}, "notes": ["The parameters are for atoms at rest. Velocities are for the γ ray of 37.13 keV. The coupling is eQVzz, for the ground level's tabulated quadrupole moment Q of −543 mb (Stone, IAEA, INDC(NDS)-0833, 2021). A site's number counts its element's sites in the structure's order.", "The isomer shift is against InSb, from the density at the nucleus by a straight line that is fitted to the measured shifts of 16 sites. In our tests that line put InSb itself at +0.47 mm/s, and not at zero. How well it ranks similar crystals hasn't been tested.", "Spin–orbit coupling is left out, which can move the gradients at and beside Sb. In our tests it moved some heavy elements' by next to nothing, and Bi's in Bi₂Se₃ by over half."], "structure": {"cell": {"a": 4.484, "b": 4.768, "c": 8.426}, "sites": [["Sr", "1a", 0, 0, 0], ["Sr", "1b", 0, 0.5, 0.4864], ["Pd", "1c", 0.5, 0, 0.308], ["Sb", "1c", 0.5, 0, 0.6152], ["Sb", "1d", 0.5, 0.5, 0.1859], ["Sb", "1d", 0.5, 0.5, 0.82]], "relaxed_in": "r²SCAN+rVV10", "starting_structure": "a calculated one from the Alexandria database"}, "values": {"sites": {"Sb1": {"isomer_shift_mm_per_s": -0.85, "quadrupole_coupling_mm_per_s": 11.13, "Vzz_1e21_V_per_m2": -25.4, "asymmetry": 0.39, "Vzz_axis": "along a"}, "Sb2": {"isomer_shift_mm_per_s": 0.63, "quadrupole_coupling_mm_per_s": -6.68, "Vzz_1e21_V_per_m2": 15.2, "asymmetry": 0.13, "Vzz_axis": "along c"}, "Sb3": {"isomer_shift_mm_per_s": -2.27, "quadrupole_coupling_mm_per_s": 12.24, "Vzz_1e21_V_per_m2": -27.9, "asymmetry": 0.19, "Vzz_axis": "along a"}}, "mean_isomer_shift_mm_per_s": -0.83}, "ground_state": {"method": "r²SCAN+rVV10", "program": "dft", "energy_above_hull_meV_per_atom": 120, "magnetic_order": "none"}, "notes_on_the_results": {"notes": ["By Löwdin's projections, Sb1's valence shell holds 1.60 s and 3.47 p electrons, of which the p orbital along the axis of Vzz holds 1.37 electrons, and the two across it 1.05 each on average; Sb2's valence shell holds 1.53 s and 3.70 p electrons, of which the p orbital along the axis of Vzz holds 1.10 electrons, and the two across it 1.30 each on average; Sb3's valence shell holds 1.67 s and 3.42 p electrons, of which the p orbital along the axis of Vzz holds 1.37 electrons, and the two across it 1.03 each on average. These counts move charge from anions to cations, so they compare only between sites with like neighbours, and to about 0.03 electron. In our tests such counts followed large changes of a gradient, but not always those of about 10%. In a few test crystals an s electron was worth about −19 mm/s of shift, and a p electron +1."]}, "run_times": {"this_property": ["r²SCAN+rVV10 single point with electric field gradients, 2 runs (6 atoms): 21 s (2,184 k-points) and 21 s (980 k-points) on 16 vCPUs.", "r²SCAN+rVV10 single point (6 atoms, 500 k-points): 55 s on 4 vCPUs (Intel Xeon).", "Together these used 15 vCPU-minutes."]}}